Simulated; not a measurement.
{"formula": "Sc2BiAs", "space_group": "R-3m", "property": "band gap", "method": {"name": "HSE06, without phonons or spin–orbit coupling, but for the values that name the coupling", "program": "dft", "known_error": "In our tests HSE06 closed several narrow gaps, of up to 0.3 eV, and an optical one of 0.75 eV. A zero can also be false where the real crystal has a lower symmetry."}, "values": {"band_gap_eV": 0.0, "band_gap_with_spin_orbit_eV": 0.0}, "structure": {"cell": {"a": 4.02, "c": 20.234}, "sites": [["Sc", "6c", 0, 0, 0.2408], ["Bi", "3a", 0, 0, 0], ["As", "3b", 0, 0, 0.5]], "relaxed_in": "r²SCAN", "starting_structure": "a calculated one from the Alexandria database"}, "ground_state": {"method": "r²SCAN", "program": "dft", "energy_above_hull_meV_per_atom": 31, "band_gap_eV": 0.0, "band_gap_with_spin_orbit_eV": 0.0, "magnetic_order": "none"}, "notes_on_the_results": {"notes": ["When HSE06 is made self-consistent with spin–orbit coupling, there is still no gap."]}, "run_times": {"this_property": ["HSE06 single point with band energies (4 atoms, 196 k-points, bands at 1 k-point): 14 s on 16 vCPUs (Intel Xeon).", "r²SCAN+SOC single point with band energies (4 atoms, 256 k-points, with a search for the band edges over many further k-points): 10 s on 16 vCPUs (Intel Xeon).", "HSE06+SOC single point with band energies (4 atoms, 196 k-points, bands at 2 k-points): 2.2 min on 16 vCPUs (Intel Xeon).", "Together these used 42 vCPU-minutes."]}}